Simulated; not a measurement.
{"series": "Hyperfine couplings: oxygen vacancies in amorphous In–Ga–Zn oxide (In:Ga:Zn = 10:1:1)", "what_changes": "the site", "about": "These values are gathered from the members' own records, and the series may have further members that aren't given here. A pair of members is compared in the methods that have both. The methods disagree on it if two put it in opposite orders, each by more than any stated margin, and it's otherwise too close to tell if one is within that margin. Signs are counted likewise. A percentage is null where the mean size is within the margin. Agreement between methods doesn't show that they're right.", "quantities": [{"quantity": "the standard deviation of the whole ESR pattern at charge +1, in mT", "methods_and_checks": ["Plane-wave PAW DFT in VASP 6.6.1, with the potentials In_d, Ga_d_GW, Zn, O and H, at 450 eV, in a periodic amorphous cell of about 72 metal atoms, made self-consistent at the one k-point (¼, ¼, ¼). Each run begins with a rough one in PBEsol, which in a charged cell gives a BRMIX warning, as it starts from neutral atoms. Every run is a single point at a structure that r²SCAN relaxed in our DFT code, in a cell that a learned potential had quenched. A defect's structure is a minimum from a search about one site. It needn't be the lowest there, nor its charge the stable one. The cell has one defect for about 100 O, and a uniform background cancels any charge. Its O are matched to the perfect film's by the least movement, which also names any vacant site, and a distance from the defect is from the nearest of that site and its H. r²SCAN and LAK are meta-GGAs, and HSE06 is a screened hybrid. A hyperfine coupling, as ESR or ENDOR sees it, is between the cell's one unpaired electron and a nucleus, with the atoms at rest, scalar relativity and no spin–orbit coupling. It has an isotropic (Fermi contact) part and a dipolar one, and its principal values include both. The core's polarisation is included for O, and left out for the metals. The nuclear g-factors are 5.586 for ¹H, −0.758 for ¹⁷O, 1.231 for ¹¹⁵In, 1.344 for ⁶⁹Ga and 0.350 for ⁶⁷Zn, from PySCF's table. An atom's spin is that within its own sphere, so the atoms' spins add up to less than one, and H's small sphere holds only about 37% of a neutral H atom's. The spread is the share of the atoms over which the spin lies, by the participation ratio of their spins' sizes. The pattern's standard deviation is that in field of all the ESR lines together, resolved splittings included, from the couplings of all the cell's In, Ga and H, taken as those isotopes, over all directions, at a g of 2 and in a much greater field. It isn't one line's width, and where one nucleus gives most of it, ESR may see separate lines. In, Ga and Zn count as bonded to O within 2.65, 2.35 and 2.5 Å, and to H within 2.45, 2.2 and 2.25, and H to O within 1.3. Such a form is almost never the stable one, and many sites have none. Of about 2,100, 99% lay over the mean of the two neighbouring charges in HSE06, and a neutral H atom by 1.7 to 3.2 eV. In eight small radicals in r²SCAN, each element's largest principal values were on average within 3% of those of PySCF with all electrons. In another, whose spin lies in a p orbital of O, r²SCAN's isotropic part there was 50% too large, and HSE06's 4%. At a Zn with spin in its d shell, the core's term that is left out can exceed the isotropic coupling. In six defects' cells in r²SCAN, four k-points moved the largest isotropic coupling by at most 3%, though in three the gap closed, so a larger cell, which wasn't tried, might not hold the electron so. LAK's and HSE06's values are at r²SCAN's structure, and would differ at their own. No second code has repeated a film. Against the largest principal values at ten nuclei, of interstitial Zn in ZnSe, H in CaF₂, muonium in MgO and the radicals ZnH, GaO and InO, HSE06's median miss was 5%, with eight within 30%, which passes our bars of 15% and three quarters. r²SCAN's was 5%, and LAK's 6%. But the only Ga and In among them, in GaO and InO, were 46 and 68% too small in HSE06, 30 and 44% in r²SCAN, and 10 and 12% in LAK. We found no measured coupling of a vacancy, or in a film."], "members": [{"member": "cell 1, site 141", "note": "Its form is shallow in r²SCAN, and may ionise in a larger cell.", "r²SCAN": 162.5, "LAK": 159.2, "HSE06": 175.9}, {"member": "cell 1, site 161", "note": "Its form is shallow in r²SCAN, and may ionise in a larger cell.", "r²SCAN": 254.5, "LAK": 261.3, "HSE06": 278.8}, {"member": "cell 3, site 85", "note": "Its form relaxes to another structure in HSE06, and ionises.", "r²SCAN": 299.4, "LAK": 314.7, "HSE06": 315.7}, {"member": "cell 4, site 117", "r²SCAN": 350.9, "LAK": 364.6, "HSE06": 370.3}, {"member": "cell 4, site 170", "note": "Its form is shallow in r²SCAN, and may ionise in a larger cell.", "r²SCAN": 305.9, "LAK": 310.4, "HSE06": 336.7}, {"member": "cell 5, site 167", "r²SCAN": 464.0, "LAK": 484.1, "HSE06": 495.8}, {"member": "cell 5, site 176", "note": "Its form is shallow in r²SCAN, and may ionise in a larger cell.", "r²SCAN": 448.3, "LAK": 467.7, "HSE06": 477.1}, {"member": "cell 5, site 95", "r²SCAN": 59.3, "LAK": 57.0, "HSE06": 60.0}, {"member": "cell 6, site 122", "note": "Its form is shallow in r²SCAN, and may ionise in a larger cell.", "r²SCAN": 46.4, "LAK": 43.4, "HSE06": 44.7}, {"member": "cell 6, site 79", "note": "Its form is shallow in r²SCAN, and may ionise in a larger cell.", "r²SCAN": 215.8, "LAK": 235.1, "HSE06": 238.4}, {"member": "cell 7, site 128", "r²SCAN": 86.4, "LAK": 82.2, "HSE06": 87.9}], "agreement": {"margin": 1.0, "all methods": {"on_each_member's_sign": {"agree": 11, "disagree": 0}, "on_each_pair's_order": {"agree": 54, "disagree": 1}}, "LAK against r²SCAN": {"on_each_member's_sign": {"agree": 11, "disagree": 0}, "on_each_pair's_order": {"agree": 54, "disagree": 1}, "mean_difference": 7.85, "mean_absolute_difference_as_percent_of_the_mean_size": 4.2, "mean_absolute_difference_in_changes_between_members_as_percent_of_their_mean_size": 6.7}, "HSE06 against r²SCAN": {"on_each_member's_sign": {"agree": 11, "disagree": 0}, "on_each_pair's_order": {"agree": 55, "disagree": 0}, "mean_difference": 17.1, "mean_absolute_difference_as_percent_of_the_mean_size": 7.1, "mean_absolute_difference_in_changes_between_members_as_percent_of_their_mean_size": 8.3}}}, {"quantity": "¹¹⁵In's isotropic coupling at the metal with the most spin at charge +1, in MHz", "methods_and_checks": ["Plane-wave PAW DFT in VASP 6.6.1, with the potentials In_d, Ga_d_GW, Zn, O and H, at 450 eV, in a periodic amorphous cell of about 72 metal atoms, made self-consistent at the one k-point (¼, ¼, ¼). Each run begins with a rough one in PBEsol, which in a charged cell gives a BRMIX warning, as it starts from neutral atoms. Every run is a single point at a structure that r²SCAN relaxed in our DFT code, in a cell that a learned potential had quenched. A defect's structure is a minimum from a search about one site. It needn't be the lowest there, nor its charge the stable one. The cell has one defect for about 100 O, and a uniform background cancels any charge. Its O are matched to the perfect film's by the least movement, which also names any vacant site, and a distance from the defect is from the nearest of that site and its H. r²SCAN and LAK are meta-GGAs, and HSE06 is a screened hybrid. A hyperfine coupling, as ESR or ENDOR sees it, is between the cell's one unpaired electron and a nucleus, with the atoms at rest, scalar relativity and no spin–orbit coupling. It has an isotropic (Fermi contact) part and a dipolar one, and its principal values include both. The core's polarisation is included for O, and left out for the metals. The nuclear g-factors are 5.586 for ¹H, −0.758 for ¹⁷O, 1.231 for ¹¹⁵In, 1.344 for ⁶⁹Ga and 0.350 for ⁶⁷Zn, from PySCF's table. An atom's spin is that within its own sphere, so the atoms' spins add up to less than one, and H's small sphere holds only about 37% of a neutral H atom's. The spread is the share of the atoms over which the spin lies, by the participation ratio of their spins' sizes. The pattern's standard deviation is that in field of all the ESR lines together, resolved splittings included, from the couplings of all the cell's In, Ga and H, taken as those isotopes, over all directions, at a g of 2 and in a much greater field. It isn't one line's width, and where one nucleus gives most of it, ESR may see separate lines. In, Ga and Zn count as bonded to O within 2.65, 2.35 and 2.5 Å, and to H within 2.45, 2.2 and 2.25, and H to O within 1.3. Such a form is almost never the stable one, and many sites have none. Of about 2,100, 99% lay over the mean of the two neighbouring charges in HSE06, and a neutral H atom by 1.7 to 3.2 eV. In eight small radicals in r²SCAN, each element's largest principal values were on average within 3% of those of PySCF with all electrons. In another, whose spin lies in a p orbital of O, r²SCAN's isotropic part there was 50% too large, and HSE06's 4%. At a Zn with spin in its d shell, the core's term that is left out can exceed the isotropic coupling. In six defects' cells in r²SCAN, four k-points moved the largest isotropic coupling by at most 3%, though in three the gap closed, so a larger cell, which wasn't tried, might not hold the electron so. LAK's and HSE06's values are at r²SCAN's structure, and would differ at their own. No second code has repeated a film. Against the largest principal values at ten nuclei, of interstitial Zn in ZnSe, H in CaF₂, muonium in MgO and the radicals ZnH, GaO and InO, HSE06's median miss was 5%, with eight within 30%, which passes our bars of 15% and three quarters. r²SCAN's was 5%, and LAK's 6%. But the only Ga and In among them, in GaO and InO, were 46 and 68% too small in HSE06, 30 and 44% in r²SCAN, and 10 and 12% in LAK. We found no measured coupling of a vacancy, or in a film."], "members": [{"member": "cell 1, site 141, In 12 (4 O)", "note": "Its form is shallow in r²SCAN, and may ionise in a larger cell.", "r²SCAN": 1465.0, "LAK": 1476.0, "HSE06": 1599.0}, {"member": "cell 1, site 161, In 4 (4 O)", "note": "Its form is shallow in r²SCAN, and may ionise in a larger cell.", "r²SCAN": 2415.0, "LAK": 2506.0, "HSE06": 2657.0}, {"member": "cell 3, site 85, In 28 (3 O)", "note": "Its form relaxes to another structure in HSE06, and ionises.", "r²SCAN": 2895.0, "LAK": 3050.0, "HSE06": 3048.0}, {"member": "cell 4, site 117, In 59 (3 O)", "r²SCAN": 3409.0, "LAK": 3546.0, "HSE06": 3597.0}, {"member": "cell 4, site 170, In 5 (5 O)", "note": "Its form is shallow in r²SCAN, and may ionise in a larger cell.", "r²SCAN": 2826.0, "LAK": 2865.0, "HSE06": 3116.0}, {"member": "cell 5, site 167, In 32 (3 O)", "r²SCAN": 4510.0, "LAK": 4710.0, "HSE06": 4819.0}, {"member": "cell 5, site 176, In 56 (4 O)", "note": "Its form is shallow in r²SCAN, and may ionise in a larger cell.", "r²SCAN": 4362.0, "LAK": 4554.0, "HSE06": 4643.0}, {"member": "cell 6, site 79, In 1 (4 O)", "note": "Its form is shallow in r²SCAN, and may ionise in a larger cell.", "r²SCAN": 1933.0, "LAK": 2189.0, "HSE06": 2160.0}], "agreement": {"margin": 10.0, "all methods": {"on_each_member's_sign": {"agree": 8, "disagree": 0}, "on_each_pair's_order": {"agree": 27, "disagree": 1}}, "LAK against r²SCAN": {"on_each_member's_sign": {"agree": 8, "disagree": 0}, "on_each_pair's_order": {"agree": 28, "disagree": 0}, "mean_difference": 135.0, "mean_absolute_difference_as_percent_of_the_mean_size": 4.5, "mean_absolute_difference_in_changes_between_members_as_percent_of_their_mean_size": 7.8}, "HSE06 against r²SCAN": {"on_each_member's_sign": {"agree": 8, "disagree": 0}, "on_each_pair's_order": {"agree": 27, "disagree": 1}, "mean_difference": 228.0, "mean_absolute_difference_as_percent_of_the_mean_size": 7.7, "mean_absolute_difference_in_changes_between_members_as_percent_of_their_mean_size": 6.0}}}, {"quantity": "⁶⁹Ga's isotropic coupling at the metal with the most spin at charge +1, in MHz", "methods_and_checks": ["Plane-wave PAW DFT in VASP 6.6.1, with the potentials In_d, Ga_d_GW, Zn, O and H, at 450 eV, in a periodic amorphous cell of about 72 metal atoms, made self-consistent at the one k-point (¼, ¼, ¼). Each run begins with a rough one in PBEsol, which in a charged cell gives a BRMIX warning, as it starts from neutral atoms. Every run is a single point at a structure that r²SCAN relaxed in our DFT code, in a cell that a learned potential had quenched. A defect's structure is a minimum from a search about one site. It needn't be the lowest there, nor its charge the stable one. The cell has one defect for about 100 O, and a uniform background cancels any charge. Its O are matched to the perfect film's by the least movement, which also names any vacant site, and a distance from the defect is from the nearest of that site and its H. r²SCAN and LAK are meta-GGAs, and HSE06 is a screened hybrid. A hyperfine coupling, as ESR or ENDOR sees it, is between the cell's one unpaired electron and a nucleus, with the atoms at rest, scalar relativity and no spin–orbit coupling. It has an isotropic (Fermi contact) part and a dipolar one, and its principal values include both. The core's polarisation is included for O, and left out for the metals. The nuclear g-factors are 5.586 for ¹H, −0.758 for ¹⁷O, 1.231 for ¹¹⁵In, 1.344 for ⁶⁹Ga and 0.350 for ⁶⁷Zn, from PySCF's table. An atom's spin is that within its own sphere, so the atoms' spins add up to less than one, and H's small sphere holds only about 37% of a neutral H atom's. The spread is the share of the atoms over which the spin lies, by the participation ratio of their spins' sizes. The pattern's standard deviation is that in field of all the ESR lines together, resolved splittings included, from the couplings of all the cell's In, Ga and H, taken as those isotopes, over all directions, at a g of 2 and in a much greater field. It isn't one line's width, and where one nucleus gives most of it, ESR may see separate lines. In, Ga and Zn count as bonded to O within 2.65, 2.35 and 2.5 Å, and to H within 2.45, 2.2 and 2.25, and H to O within 1.3. Such a form is almost never the stable one, and many sites have none. Of about 2,100, 99% lay over the mean of the two neighbouring charges in HSE06, and a neutral H atom by 1.7 to 3.2 eV. In eight small radicals in r²SCAN, each element's largest principal values were on average within 3% of those of PySCF with all electrons. In another, whose spin lies in a p orbital of O, r²SCAN's isotropic part there was 50% too large, and HSE06's 4%. At a Zn with spin in its d shell, the core's term that is left out can exceed the isotropic coupling. In six defects' cells in r²SCAN, four k-points moved the largest isotropic coupling by at most 3%, though in three the gap closed, so a larger cell, which wasn't tried, might not hold the electron so. LAK's and HSE06's values are at r²SCAN's structure, and would differ at their own. No second code has repeated a film. Against the largest principal values at ten nuclei, of interstitial Zn in ZnSe, H in CaF₂, muonium in MgO and the radicals ZnH, GaO and InO, HSE06's median miss was 5%, with eight within 30%, which passes our bars of 15% and three quarters. r²SCAN's was 5%, and LAK's 6%. But the only Ga and In among them, in GaO and InO, were 46 and 68% too small in HSE06, 30 and 44% in r²SCAN, and 10 and 12% in LAK. We found no measured coupling of a vacancy, or in a film."], "members": [{"member": "cell 5, site 95, Ga 60 (3 O)", "r²SCAN": 1304.0, "LAK": 1341.0, "HSE06": 1307.0}, {"member": "cell 6, site 122, Ga 62 (3 O)", "note": "Its form is shallow in r²SCAN, and may ionise in a larger cell.", "r²SCAN": 692.0, "LAK": 710.0, "HSE06": 709.0}, {"member": "cell 7, site 128, Ga 65 (3 O)", "r²SCAN": 1755.0, "LAK": 1780.0, "HSE06": 1776.0}], "agreement": {"margin": 10.0, "all methods": {"on_each_member's_sign": {"agree": 3, "disagree": 0}, "on_each_pair's_order": {"agree": 3, "disagree": 0}}, "LAK against r²SCAN": {"on_each_member's_sign": {"agree": 3, "disagree": 0}, "on_each_pair's_order": {"agree": 3, "disagree": 0}, "mean_difference": 26.7, "mean_absolute_difference_as_percent_of_the_mean_size": 2.1, "mean_absolute_difference_in_changes_between_members_as_percent_of_their_mean_size": 1.8}, "HSE06 against r²SCAN": {"on_each_member's_sign": {"agree": 3, "disagree": 0}, "on_each_pair's_order": {"agree": 3, "disagree": 0}, "mean_difference": 13.7, "mean_absolute_difference_as_percent_of_the_mean_size": 1.1, "mean_absolute_difference_in_changes_between_members_as_percent_of_their_mean_size": 1.7}}}]}